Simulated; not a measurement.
{"formula": "NaBaCoF6", "space_group": "P2_1/c", "property": "Bader charges", "method": {"name": "r²SCAN+U (U = 2.3 eV on Co), with Bader's analysis of the density", "program": "our DFT code", "known_error": "In our tests on over 100 crystals, our DFT code's and VASP's mean charges of an element differed by 0.01 e in the median, and by about 0.3 e at most, in perchlorates, where our DFT code's match a calculation with all the electrons."}, "notes": ["Sites are numbered by element in the order of the structure's list, and are given only where an element's atoms differ by 0.05 e or more.", "A Bader charge is not an oxidation state: in a salt it's usually smaller, and in an alloy it also counts how the atoms share the space.", "Our own script averages the atoms' charges, and gives any maximum of the density on a bond between two like atoms of a non-metal or metalloid to those atoms.", "The remaining notes are on the crystal's structure and ground state.", "In our tests on five chlorides and bromides, the gap in r²SCAN with a U was up to 1.5 eV too narrow. We have tested no fluoride, whose gap may be several eV too narrow.", "r²SCAN+U can choose the wrong magnetic order, or give one to a crystal that really has none."], "values": {"mean_charges_e": {"Na": 0.91, "Ba": 1.76, "Co": 1.98, "F": -0.77}, "charges_of_unlike_sites_e": {"F1": -0.8, "F2": -0.76, "F3": -0.8, "F4": -0.78, "F5": -0.73, "F6": -0.78}, "mean_basin_volumes_Å3": {"Na": 8.5, "Ba": 24.2, "Co": 7.2, "F": 15.6}}, "structure": {"cell": {"a": 5.433, "b": 10.761, "c": 9.13, "beta": 90.22}, "sites": [["Na", "4e", 0.2484, 0.0475, 0.1432], ["Ba", "4e", 0.1689, 0.6846, 0.0391], ["Co", "4e", 0.2529, 0.0963, 0.7489], ["F", "4e", 0.042, 0.5192, 0.8408], ["F", "4e", 0.0799, 0.0992, 0.9262], ["F", "4e", 0.0995, 0.239, 0.2141], ["F", "4e", 0.3623, 0.5731, 0.2807], ["F", "4e", 0.3815, 0.1112, 0.563], ["F", "4e", 0.4519, 0.648, 0.653]], "relaxed_in": "r²SCAN+U (U = 2.3 eV on Co)", "starting_structure": "a guess, made by putting other elements into another crystal's structure, and relaxing or resizing it with learned potentials"}, "ground_state": {"method": "r²SCAN+U", "program": "our DFT code", "energy_above_hull_meV_per_atom": 4, "magnetic_order": "antiferromagnetic"}, "run_times": {"this_property": ["Our DFT code, r²SCAN+U single point with Bader charges (36 atoms, 72 k-points, spin-polarised): 4.0 min on 16 vCPUs (Intel Xeon)."]}}